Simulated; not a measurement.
{"material": "amorphous SiO₂/largely crystalline HfO₂ with an oxide layer of 50% Rb and 50% Zr", "family": "dipole layers between amorphous silica and largely crystalline hafnia", "design": {"dopant": "Rb", "codopant": "Zr", "share": 50}, "added_cations_1e14_per_cm2": {"Rb": 3.63, "Zr": 3.63}, "method": "Learned potentials made this structure. NEP89 quenched the two films, and PET-MAD relaxed them, and then, with every mass set to 25 u, melted the middle of the stack at 5000 K, held it at 3200 K for 4.5 ps, cooled it to 1400 K in 9 ps and then to 100 K, and relaxed it. r²SCAN at 500 eV (PAW, Γ point, dipole correction) then relaxed it for up to 12 steps, towards 0.12 eV/Å. Atoms tagged 0 stayed where the potentials put them, and those tagged 2 moved as one body. The undoped stacks' and crystalline oxides' values were calculated beforehand in the DFT code, with the same PAW files. A threshold shift is the vacuum step of a blank, which is the same stack with a layer of HfO₂, less this stack's.", "check_against_measurements": "This method missed its check: for six elements, differences between mean shifts were 0.32 V off, where 0.25 was allowed and predicting no change gives 0.44. That supports a large change's direction, and not its size. The other quantities are unchecked. No measured shift was compared for Rb. No measured shift was compared for Zr.", "limits": "There is no silicon channel, gate metal or fixed charge, and the layer was put at the interface by hand. The potentials have no explicit long-range electrostatics. PET-MAD's energies favour large dipoles more than r²SCAN's do, so it probably exaggerates differences between layers. The slab's free faces can set its gap. The melt's height is fixed by an assumed volume for each oxide, which the added thickness mostly repeats.", "note": "This is one small glass. Its step scatters from glass to glass by 0.6 to 1.2 V, depending on the layer, so only the mean of many is a prediction. A state's shares are as the DFT code divides it among the atoms, and another division would give other shares.", "zero_of_the_shifts": "The blank only adds HfO₂ to HfO₂, which should shift nothing, yet its vacuum step lies 0.26 ± 0.05 V from that of the stack with no layer, for an unknown cause. So the zero of these shifts is unsure by about that much, and those from the blank were mostly more negative than the measured ones.", "threshold_shift_of_all_cells_V": {"mean": -1.13, "standard_error": 0.084, "cells": 127, "mean_from_the_stack_with_no_layer": -0.869}, "r2SCAN": {"vacuum_step_hafnia_less_silica_eV": 1.167, "slab_gap_eV": 2.61, "highest_filled_state_shares": {"O": 0.93, "Si": 0.05, "Hf": 0.0, "Rb": 0.02, "Zr": 0.0}, "lowest_empty_state_shares": {"O": 0.66, "Si": 0.3, "Hf": 0.0, "Rb": 0.04, "Zr": 0.0}, "threshold_shift_V": -2.751, "largest_force_left_eV_per_angstrom": 0.117, "dopants": {"Rb": {"effective_coordination_number": 6.64, "oxygen_bond_angstrom": 2.963, "share_of_its_oxygens_on_Si": 0.78, "share_of_its_oxygens_on_Hf": 0.22}, "Zr": {"effective_coordination_number": 4.89, "oxygen_bond_angstrom": 2.063, "share_of_its_oxygens_on_Si": 0.26, "share_of_its_oxygens_on_Hf": 0.63}}, "Si_O_Si_bridges": 44, "oxygens_on_one_Si": 8, "O_O_bonds": 0}, "structure_from_the_learned_potentials": {"cell_angstrom": [10.5, 10.5, 29.0], "elements": "O O Si O O O O Si O O O Si O O O Si O Si Si O O O O O O O Si O Si Si O O O Si O O Si O Si O Si O O O O Si O O Si O Si O O O O Si O O Si O O Si Si O O Si Si O Si Si O O O Hf O Hf O Hf Hf Hf Hf Hf O O O O O Hf O O O O O O O Hf O Hf O Hf O Hf O O Hf O Hf O Hf O O O Hf O O O O Hf O O O O O Hf O Hf Hf O O O Hf O Hf O O O O Hf O Hf O O O O Rb Zr Rb O O O O Zr O Rb Zr Zr O O O Rb O O", "tags": "011101100111100111110100110110010101000001100110000011000111101100001101111222121222221211121211222122211122121111222122121211211211111122222121111111111111111111", "positions_angstrom": [[8.967, 6.445, 8.157], [8.069, 0.604, 13.007], [0.48, 1.907, 10.81], [5.15, 6.696, 9.711], [9.405, 0.626, 8.043], [7.966, 5.936, 12.218], [9.186, 4.785, 10.241], [9.169, 3.607, 6.288], [5.308, 5.463, 5.329], [1.749, 6.114, 15.054], [8.418, 8.411, 12.919], [7.626, 7.484, 11.939], [3.549, 7.634, 11.514], [7.286, 8.563, 7.92], [1.901, 3.538, 7.57], [1.524, 0.233, 13.202], [8.847, 10.14, 10.569], [1.956, 4.242, 9.009], [9.869, 10.235, 9.335], [2.885, 9.399, 9.631], [4.008, 9.13, 7.409], [3.542, 4.723, 9.153], [6.119, 5.39, 7.762], [0.86, 5.498, 8.83], [4.542, 10.274, 11.401], [7.63, 4.116, 14.775], [3.455, 10.267, 8.405], [7.025, 3.686, 11.457], [3.29, 9.227, 11.19], [6.698, 5.622, 6.21], [3.082, 10.198, 5.248], [0.196, 9.97, 13.693], [2.336, 0.606, 7.581], [8.224, 0.855, 11.465], [7.866, 4.524, 5.863], [1.122, 1.578, 12.237], [9.377, 0.523, 6.416], [7.292, 7.122, 5.854], [1.704, 3.716, 5.967], [3.676, 7.601, 5.114], [1.979, 0.696, 5.986], [2.06, 9.598, 12.102], [6.003, 7.567, 12.072], [3.804, 6.419, 7.294], [4.608, 0.813, 8.928], [5.467, 3.642, 12.021], [6.767, 1.011, 10.644], [8.884, 2.026, 5.964], [8.414, 7.812, 8.831], [9.402, 3.874, 7.873], [4.685, 5.792, 8.485], [0.396, 0.261, 5.838], [0.659, 0.581, 9.847], [9.44, 3.99, 12.823], [2.661, 4.949, 5.404], [9.754, 5.168, 8.778], [0.123, 4.007, 5.606], [9.318, 2.073, 10.951], [9.137, 4.457, 14.39], [4.79, 5.144, 11.808], [7.914, 7.603, 10.318], [7.172, 8.71, 6.286], [8.426, 4.513, 11.664], [4.736, 2.525, 11.017], [8.358, 9.813, 5.918], [4.127, 9.036, 5.793], [3.829, 6.07, 5.711], [2.122, 2.226, 5.41], [4.877, 6.699, 11.33], [5.149, 1.013, 10.542], [5.762, 9.239, 5.621], [9.832, 8.698, 8.808], [2.755, 4.908, 17.84], [9.175, 2.42, 16.732], [1.306, 3.201, 10.116], [3.872, 9.526, 22.351], [0.37, 5.644, 23.831], [2.119, 1.689, 23.455], [4.072, 8.595, 18.283], [7.367, 4.282, 22.361], [9.132, 5.685, 19.596], [2.12, 6.941, 23.459], [9.11, 5.692, 21.88], [7.372, 8.089, 23.886], [9.108, 0.441, 21.868], [0.37, 8.087, 23.882], [5.589, 4.556, 18.199], [0.369, 4.278, 22.357], [8.97, 9.387, 18.337], [2.107, 9.485, 18.306], [7.381, 9.666, 20.303], [5.623, 8.411, 22.071], [8.998, 0.833, 15.66], [2.119, 5.691, 21.876], [0.422, 4.596, 20.186], [0.036, 6.579, 16.065], [7.367, 2.837, 23.884], [7.369, 9.528, 22.352], [9.116, 3.165, 22.068], [5.564, 5.972, 19.662], [9.119, 8.411, 22.067], [0.368, 9.527, 22.353], [7.364, 0.395, 23.826], [3.629, 8.193, 16.424], [0.295, 8.453, 18.317], [0.36, 9.921, 20.183], [9.115, 1.691, 23.454], [5.618, 3.165, 22.07], [2.122, 0.373, 19.744], [5.621, 5.694, 21.878], [7.523, 1.645, 19.868], [0.279, 7.129, 19.858], [3.785, 3.254, 18.29], [10.457, 8.492, 16.112], [3.871, 0.392, 23.824], [2.121, 3.162, 22.065], [0.37, 2.835, 23.877], [9.051, 0.344, 19.718], [5.617, 0.442, 21.866], [3.87, 8.086, 23.882], [7.28, 4.549, 20.306], [2.12, 8.412, 22.067], [7.424, 6.897, 19.586], [5.621, 6.941, 23.464], [10.137, 3.715, 15.464], [7.039, 3.255, 18.77], [5.618, 1.688, 23.454], [3.699, 7.126, 19.664], [8.817, 4.124, 18.259], [0.362, 0.394, 23.824], [5.845, 0.381, 19.799], [9.878, 1.519, 18.367], [1.992, 5.797, 19.628], [5.763, 9.746, 18.121], [5.209, 2.124, 19.163], [7.616, 8.656, 15.863], [7.366, 5.645, 23.842], [9.118, 6.942, 23.464], [3.866, 2.834, 23.884], [3.87, 4.278, 22.358], [2.117, 0.439, 21.872], [3.788, 4.533, 20.199], [3.87, 5.644, 23.833], [3.935, 9.985, 20.133], [6.945, 2.657, 8.495], [8.918, 9.727, 14.537], [0.599, 7.235, 12.514], [5.282, 3.165, 13.53], [4.774, 5.379, 15.413], [2.612, 0.684, 14.209], [7.149, 2.565, 16.863], [3.234, 6.266, 16.298], [4.29, 2.732, 16.444], [5.007, 10.39, 14.984], [5.766, 3.709, 15.46], [7.408, 8.153, 17.72], [9.437, 6.035, 14.527], [5.548, 7.177, 17.948], [2.33, 2.036, 18.868], [2.291, 3.333, 14.235], [9.229, 6.789, 17.74], [1.445, 6.842, 17.685]]}, "structure_after_r2SCAN": {"cell_angstrom": [10.5, 10.5, 29.0], "elements": "O O Si O O O O Si O O O Si O O O Si O Si Si O O O O O O O Si O Si Si O O O Si O O Si O Si O Si O O O O Si O O Si O Si O O O O Si O O Si O O Si Si O O Si Si O Si Si O O O Hf O Hf O Hf Hf Hf Hf Hf O O O O O Hf O O O O O O O Hf O Hf O Hf O Hf O O Hf O Hf O Hf O O O Hf O O O O Hf O O O O O Hf O Hf Hf O O O Hf O Hf O O O O Hf O Hf O O O O Rb Zr Rb O O O O Zr O Rb Zr Zr O O O Rb O O", "tags": "011101100111100111110100110110010101000001100110000011000111101100001101111222121222221211121211222122211122121111222122121211211211111122222121111111111111111111", "positions_angstrom": [[8.967, 6.445, 8.157], [7.868, 0.786, 12.904], [0.488, 1.947, 10.775], [5.117, 6.752, 9.672], [9.405, 0.626, 8.043], [7.828, 6.02, 12.184], [9.164, 4.85, 10.23], [9.169, 3.607, 6.288], [5.308, 5.463, 5.329], [1.661, 6.564, 14.796], [8.334, 8.573, 12.854], [7.556, 7.593, 11.931], [3.499, 7.687, 11.476], [7.286, 8.563, 7.92], [1.901, 3.538, 7.57], [1.477, 0.412, 13.193], [8.806, 10.195, 10.55], [1.962, 4.259, 8.998], [9.858, 10.249, 9.348], [2.875, 9.456, 9.66], [4.008, 9.13, 7.409], [3.551, 4.72, 9.133], [6.119, 5.39, 7.762], [0.86, 5.498, 8.83], [4.614, 10.303, 11.376], [7.721, 4.321, 14.83], [3.455, 10.267, 8.405], [6.999, 3.759, 11.366], [3.317, 9.302, 11.222], [6.698, 5.622, 6.21], [3.082, 10.198, 5.248], [0.047, 10.227, 13.368], [2.336, 0.606, 7.581], [8.19, 0.955, 11.386], [7.866, 4.524, 5.863], [1.24, 1.733, 12.154], [9.377, 0.523, 6.416], [7.292, 7.122, 5.854], [1.704, 3.716, 5.967], [3.676, 7.601, 5.114], [1.979, 0.696, 5.986], [2.184, 9.75, 12.206], [5.932, 7.671, 12.02], [3.804, 6.419, 7.294], [4.608, 0.813, 8.928], [5.457, 3.722, 11.976], [6.779, 1.109, 10.486], [8.884, 2.026, 5.964], [8.414, 7.812, 8.831], [9.402, 3.874, 7.873], [4.685, 5.792, 8.485], [0.396, 0.261, 5.838], [0.652, 0.584, 9.857], [9.409, 4.161, 12.773], [2.661, 4.949, 5.404], [9.754, 5.168, 8.778], [0.123, 4.007, 5.606], [9.337, 2.124, 10.918], [9.163, 4.773, 14.299], [4.749, 5.2, 11.722], [7.889, 7.642, 10.305], [7.172, 8.71, 6.286], [8.364, 4.626, 11.631], [4.73, 2.553, 11.024], [8.358, 9.813, 5.918], [4.127, 9.036, 5.793], [3.829, 6.07, 5.711], [2.122, 2.226, 5.41], [4.833, 6.766, 11.295], [5.166, 1.059, 10.517], [5.762, 9.239, 5.621], [9.83, 8.707, 8.826], [2.648, 5.431, 17.538], [8.994, 2.874, 16.452], [1.292, 3.225, 10.061], [3.731, 10.09, 22.046], [0.23, 6.209, 23.526], [1.978, 2.254, 23.15], [3.886, 9.112, 17.98], [7.227, 4.846, 22.056], [9.0, 6.179, 19.288], [1.98, 7.506, 23.154], [8.969, 6.257, 21.575], [7.231, 8.654, 23.581], [8.967, 1.006, 21.563], [0.229, 8.652, 23.577], [5.491, 5.04, 17.844], [0.229, 4.843, 22.052], [8.87, 9.928, 18.028], [1.956, 10.026, 18.004], [7.22, 10.166, 19.951], [5.482, 8.976, 21.766], [8.991, 1.25, 15.404], [1.978, 6.256, 21.571], [0.284, 5.135, 19.862], [-0.036, 7.034, 15.851], [7.226, 3.401, 23.579], [7.228, 10.092, 22.047], [8.976, 3.73, 21.763], [5.411, 6.472, 19.35], [8.978, 8.976, 21.763], [0.228, 10.091, 22.048], [7.223, 0.959, 23.521], [3.521, 8.663, 16.115], [0.164, 8.97, 18.069], [0.215, 10.455, 19.881], [8.975, 2.256, 23.149], [5.477, 3.73, 21.765], [1.971, 0.908, 19.451], [5.48, 6.258, 21.573], [7.363, 2.154, 19.668], [0.18, 7.678, 19.601], [3.63, 3.769, 18.063], [10.296, 8.937, 15.778], [3.73, 0.956, 23.52], [1.98, 3.727, 21.76], [0.229, 3.4, 23.572], [8.9, 0.874, 19.435], [5.476, 1.007, 21.561], [3.729, 8.651, 23.577], [7.138, 5.105, 20.007], [1.979, 8.977, 21.762], [7.286, 7.42, 19.273], [5.48, 7.505, 23.159], [10.218, 4.113, 15.352], [6.909, 3.738, 18.548], [5.477, 2.252, 23.15], [3.543, 7.662, 19.388], [8.638, 4.636, 17.943], [0.221, 0.959, 23.519], [5.677, 0.912, 19.508], [9.711, 2.067, 18.114], [1.86, 6.352, 19.332], [5.577, 10.264, 17.818], [5.049, 2.681, 18.968], [7.443, 9.104, 15.687], [7.226, 6.21, 23.537], [8.978, 7.507, 23.159], [3.726, 3.399, 23.579], [3.729, 4.843, 22.054], [1.976, 1.004, 21.567], [3.682, 5.076, 19.881], [3.729, 6.209, 23.528], [3.779, 10.522, 19.826], [6.865, 2.644, 8.35], [8.839, 10.037, 14.445], [0.485, 7.528, 12.308], [5.332, 3.339, 13.508], [4.707, 5.793, 15.085], [2.412, 0.897, 14.326], [6.962, 2.843, 16.738], [3.187, 6.732, 15.986], [4.166, 3.183, 16.235], [5.002, 10.889, 14.818], [5.7, 4.134, 15.398], [7.218, 8.736, 17.585], [9.38, 6.358, 14.335], [5.374, 7.684, 17.687], [2.155, 2.583, 18.602], [2.216, 3.572, 14.173], [9.168, 7.304, 17.504], [1.363, 7.386, 17.411]]}, "run_times": ["melt and quench of 2 cells with the learned potential PET-MAD, 64 runs (162 atoms): 2,123 to 4,220 s each on 4 vCPUs (AMD EPYC, Intel Xeon).", "r²SCAN relaxation, 127 runs (162 atoms): 100 to 1,238 s each on 16 vCPUs (AMD EPYC, Intel Xeon).", "HSE06 single point, 4 runs (162 atoms): 411 to 592 s each on 16 vCPUs (AMD EPYC)."]}